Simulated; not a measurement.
{"formula": "Ca5Y", "space_group": "Cm", "property": "magnetic ground state among collinear orders", "method": {"name": "r²SCAN", "program": "dft", "known_error": "On metals with no moment on V to Ni or in an f shell in our tests, it told rightly whether a magnet has a net moment or is an antiferromagnet in 4 of 7, gave moments to 7 of 18 that have no magnetic order, and made weak magnets' moments several times too large. Its competing phases and elements may have used any of our builds. Put on one zero, their energies agreed within 0.13 meV per atom in nine of ten, but about one magnetic run in fifty ended in another state."}, "notes": ["The moments are spins alone, and a site's is that within a sphere whose radius is about 0.4 of its atom's shortest bond.", "A label such as Ca1 counts that element's sites, in the structure's order.", "r²SCAN can give a metal moments that are too large, or that the real one lacks, and can choose the wrong order."], "caution": "Some of these results are doubtful; see the notes after them.", "structure": {"cell": {"a": 14.276, "b": 3.852, "c": 9.302, "beta": 105.46}, "sites": [["Ca", "2a", 0, 0, 0], ["Ca", "2a", 0.0571, 0, 0.6201], ["Ca", "2a", 0.3293, 0, 0.6773], ["Ca", "2a", 0.385, 0, 0.275], ["Ca", "2a", 0.6663, 0, 0.3317], ["Y", "2a", 0.7198, 0, 0.9489]], "relaxed_in": "r²SCAN", "starting_structure": "a calculated one from the Alexandria database"}, "values": {"magnetic_order": "antiferromagnetic", "kind_of_order_is_decided_in_this_method": true, "net_moment_μB_per_formula_unit": 0.0, "site_moments_μB": {"Ca1": [0.11, -0.11, 0.06, -0.06], "Ca3": [0.04, -0.04], "Ca4": [0.03, -0.03], "Ca5": [0.05, -0.05], "Y": [0.37, -0.37, 0.16, -0.16]}, "list_of_orders": [{"order": "parallel spins", "energy_meV_per_magnetic_atom": 0}, {"order": "the ground state's order (spins opposed in none of the Y–Y pairs at 3.85 Å, none at 7.41 Å and half at 9.23 Å)", "energy_meV_per_magnetic_atom": 5.6}, {"order": "spins opposed in none of the Y–Y pairs at 3.85 Å, none at 7.41 Å and all at 9.23 Å", "energy_meV_per_magnetic_atom": 90}, {"order": "spins opposed in none of the Y–Y pairs at 3.85 Å, all at 7.41 Å and all at 9.23 Å (0.4 μB on Y)", "energy_meV_per_magnetic_atom": 117}, {"order": "spins opposed in all of the Y–Y pairs at 3.85 Å, half at 7.41 Å and all at 9.23 Å (0.4 μB on Y)", "energy_meV_per_magnetic_atom": 261}]}, "ground_state": {"method": "r²SCAN", "program": "dft", "energy_above_hull_meV_per_atom": 53}, "notes_on_the_results": {"notes": ["By their coarse meshes of k-points, the list's energies can be several meV off.", "Spins are parallel out to 16.22 Å, and opposed in all of the Y–Y pairs at 18.17 Å and in none at 18.37 Å. That leaves out the Y atoms with smaller moments. The spins form alternating (001) layers, 17.9 Å apart.", "This is the lowest state found from eight collinear starts. The list's distances and energies, per magnetic atom, are from rougher runs with fewer k-points, on the structure relaxed from parallel spins. With the two compared states relaxed and with the full k-points, this state lies 6.5 meV per magnetic atom below parallel spins. The list leaves out further states, from +132 up. The atoms that count as magnetic here are half of the Y.", "In its magnetic order, a distortion shifts atoms by up to 0.04 Å, which is averaged out in the structure that is given."]}}